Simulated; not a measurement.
{"formula": "Na2CrO4·4H2O", "space_group": "P2_1/c", "property": "a calculation that gave no result", "of": {"calculation": "Bader's analysis"}, "method": {"name": "Bader's analysis, for the crystal as relaxed in r²SCAN", "program": "dft"}, "notes": ["The remaining notes are on the crystal's structure and ground state.", "In a chromate or an alkali metal's vanadate, the gap in r²SCAN can be too wide, as four were by 15 to 23% in our tests."], "structure": {"cell": {"a": 6.145, "b": 11.049, "c": 12.09, "beta": 104.83}, "sites": [["Na", "4e", 0.0218, 0.1777, 0.389], ["Na", "4e", 0.2509, 0.0731, 0.0028], ["Cr", "4e", 0.2367, 0.6017, 0.761], ["O", "4e", 0.1236, 0.5704, 0.6272], ["O", "4e", 0.1461, 0.2435, 0.5806], ["O", "4e", 0.1541, 0.5076, 0.8455], ["O", "4e", 0.1622, 0.7396, 0.7878], ["O", "4e", 0.3001, 0.5939, 0.0671], ["O", "4e", 0.3653, 0.2293, 0.888], ["O", "4e", 0.3839, 0.5558, 0.3781], ["O", "4e", 0.4829, 0.0946, 0.7129], ["H", "4e", 0.0369, 0.2443, 0.6269], ["H", "4e", 0.2511, 0.5628, 0.9888], ["H", "4e", 0.2716, 0.1956, 0.6252], ["H", "4e", 0.3064, 0.6306, 0.3473], ["H", "4e", 0.3673, 0.5247, 0.1143], ["H", "4e", 0.4006, 0.188, 0.8236], ["H", "4e", 0.4005, 0.5098, 0.312], ["H", "4e", 0.484, 0.2096, 0.4106]], "relaxed_in": "r²SCAN", "starting_structure": "a calculated one from the Materials Project"}, "ground_state": {"method": "r²SCAN", "program": "dft", "energy_above_hull_meV_per_atom": 0, "magnetic_order": "none"}, "notes_on_the_results": {"notes": ["The DFT code has no result, since this run didn't finish."]}, "run_times": {"this_calculation": ["r²SCAN single point with Bader charges, stopped by an error, 3 runs (76 atoms, 54 k-points): 5.6 to 8.7 min each on 16 vCPUs (Intel Xeon), summing to 20 min."]}}